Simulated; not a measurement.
{"property": "XPS core-level shifts at a defect", "host": "silicon", "formula": "Si", "space_group": "Fd-3m", "defect": "As on a site of Si", "symbol": "As_Si(+1)", "charge": 1, "series": ["Core-level shifts of the host's atoms around a guest on a site of Si in silicon"], "method": "Every value is calculated by DFT, and not measured, in the plane-wave PAW program VASP 6.6.1. The cell has 216 sites, on a lattice from r²SCAN in our DFT code, with one mean-value k-point, a cutoff of 320 eV and the PAW files As_GW and Si_GW. The start is the lowest state of this charge in an earlier search of many sites, shapes and spins, in r²SCAN and HSE06. Its relaxation is in the meta-GGA r²SCAN, as a closed shell. That state's bonds, charges and core levels are used to choose at most three atoms, within 5.5 Å of the defect. On that structure, r²SCAN, the screened hybrid HSE06 and the GGA PBEsol give each one's binding energy as the difference of two total energies (ΔSCF), without and with a whole core hole. Its electron leaves the cell, the valence electrons relax, and the atoms and the other core electrons are held. The hole has no spin, and there is no spin–orbit coupling. Such an energy holds a constant of the PAW file, so only its shift is given, from a reference in the same supercell. Our own code aligns each cell with the perfect one by its far atoms' core levels, and takes out the potential of a charged defect's images, as Kumagai and Oba's point charges (Phys. Rev. B 89, 195205) in the crystal's calculated static permittivity. The warm-ups start from neutral atoms' density, which in a charged cell draws a harmless warning from VASP's mixer (BRMIX).", "definitions": "A positive shift is to a higher binding energy. It's that between two peaks of one sample, with one Fermi level, in the limit of few defects. A defect that moves the Fermi level also moves all the peaks together, which isn't counted. A charged defect's own potential is counted, with no screening by free carriers or by a nearby defect of the other sign. The initial-state part is from the Kohn–Sham core level in the ground state, and the screening part is the rest, which is negative where the electrons screen the hole better than at the reference. The final state is the one that an SCF with a closed shell reached, and there are no satellites, widths or intensities. Few atoms lie beside a dilute defect, so a shift doesn't show that its peak could be seen. A small v is a vacancy.", "lab_check": "This method missed its lab check, whose mark was a mean miss of 25%. On 36 shifts of a host's atom with one or two known bonds changed, r²SCAN's mean miss was 0.63 eV, or 56% of the measured shifts' mean size (59% in HSE06 and 52% in PBEsol). Of the 34 that were measured at 0.3 eV or more, it gave 33 the right sign and 1 almost no shift, but it gave the smaller shift of Si–H in silicon the wrong sign. All are lines of O, C, Si, Ge or As, so no metal's line was checked, and none was measured at a lone defect in a bulk crystal. They are of the same bond at a surface, at an interface or in a film, where its strain, screening and charge differ. Our shift was too large in 13 of the 14 where our defect was charged (mostly O–H), and too small in 15 of the 22 where it was neutral. On 6 shifts between two forms of a guest, mostly in heavily doped or implanted samples, r²SCAN's mean miss was 2.55 eV (89%), with every sign right. Most of that miss is from two shifts in SiO₂ between forms of opposite charge, which it made about 2.5 times too large.", "known_error": "In our tests in r²SCAN, a cell about twice as large moved 35 shifts at 16 charged defects by a mean 0.02 eV (1.5% of their mean size) and at most 0.08, and 12 shifts at 6 neutral ones by a mean 0.04 eV (6%) and at most 0.15, at a deep defect in silicon. A cutoff of 600 eV with harder PAW files for the light elements moved 20 shifts by a mean 0.01 eV (0.7%). Like atoms' core levels in the perfect cells differ by up to 0.04 eV, and mostly by under 0.01, so a shift of under 0.1 eV means little. Searching 61 defects again, with three times the random moves, found a lower state at 7 of their 183 stable charges (4%).", "notes": ["As's own line isn't given, as this defect is the reference for As's other forms in this crystal.", "With one k-point, atoms that should be alike beside a deep defect in silicon can differ in their places and shifts, and the most shifted of them is the one given. ", "In our tests on a few gas molecules, the frozen core of this PAW file for Si made Si 2p shifts about 10% larger than all-electron ΔSCF's in PySCF with bonds to F or Cl, and about 20% with bonds to O."], "lines": [{"line": "Si 2p", "atom": "Si3", "which": "the Si whose bonds the defect changes most, or one of several such, which is on or near a site of its own, 2.4 Å from the nearest part of the defect", "neighbours_in_r²SCAN": "3 Si at 2.36 Å and 1 As at 2.42 Å", "against": "the line of Si in the perfect crystal", "shift_eV": {"r²SCAN": 0.8, "HSE06": 0.82, "PBEsol": 0.73}, "agreement_between_methods": "The three methods agree on the sign. They span 0.09 eV, or 11% of their mean size.", "parts_in_r²SCAN_eV": {"initial_state": 0.82, "screening": -0.02}, "alignment_and_images_included_in_r²SCAN_eV": 0.21, "reference_sites_in_r²SCAN": [{"neighbours": "4 Si at 2.36 Å"}]}], "structure_in_r²SCAN": {"shape": "One As lies on a 4-fold site of Si, with 4 Si at 2.42 Å.", "largest_force_eV_per_Å": 0.02, "triplet_above_the_closed_shell_at_this_structure_and_k_point_eV": 1.04, "nearest_and_most_shifted_atoms": {"columns": "atom, x, y and z (Å from the defect's middle), and initial-state shift (eV; Si 2p) from its own site in the perfect crystal, or for one of the defect's own atoms from its reference", "rows": ["As1 0.000 0.000 0.000 –", "Si2 1.400 1.400 1.396 +0.82", "Si3 1.400 -1.396 -1.399 +0.82", "Si4 -1.396 1.400 -1.399 +0.82", "Si5 -1.399 -1.399 1.399 +0.82", "Si6 -2.730 -2.730 -0.017 +0.32", "Si7 -0.015 -2.729 -2.732 +0.32", "Si8 0.017 -2.730 2.731 +0.32", "Si9 -2.730 0.017 2.731 +0.32", "Si10 -2.730 -0.015 -2.732 +0.32", "Si11 -2.729 2.732 0.016 +0.32", "Si12 2.732 -2.729 0.016 +0.32", "Si13 2.732 -0.015 2.730 +0.32", "Si14 -0.015 2.732 2.730 +0.32", "Si15 0.019 2.733 -2.733 +0.32", "Si16 2.733 2.733 -0.019 +0.32", "Si17 2.733 0.019 -2.733 +0.32"]}, "primitive_cell_Å": ["0.0000 2.7221 -2.7221", "-2.7221 -2.7221 0.0000", "0.0000 2.7221 2.7221"], "supercell_matrix": [[-3, -6, -3], [-3, 0, 3], [-3, 0, -3]], "nearest_image_Å": 16.3}, "run_times": ["r²SCAN relaxation in VASP, with core levels, a triplet's single point and Bader charges (216 atoms): 805 s on 16 vCPUs (AMD EPYC).", "r²SCAN relaxation of the perfect cell in VASP, with core levels and Bader charges (216 atoms): 466 s on 16 vCPUs (AMD EPYC).", "r²SCAN single point in VASP, and its Bader charges in critic2 (216 atoms): 447 s on 16 vCPUs (Intel Xeon).", "r²SCAN single points without a core hole and with each, in VASP, from a semilocal warm-up, 2 runs (216 atoms): 488 to 917 s each on 16 vCPUs (Intel Xeon).", "HSE06 single point without a core hole, in VASP, from a semilocal warm-up, 2 runs (216 atoms): 1,251 to 1,365 s each on 16 vCPUs (AMD EPYC, Intel Xeon).", "HSE06 single point with a core hole, in VASP, from a semilocal warm-up, 2 runs (216 atoms): 870 to 1,465 s each on 16 vCPUs (AMD EPYC).", "PBEsol single points without a core hole and with each, in VASP, from a semilocal warm-up, 2 runs (216 atoms): 297 to 386 s each on 16 vCPUs (AMD EPYC).", "PBEsol single point without a core hole, in VASP, from a semilocal warm-up (216 atoms): 156 s on 16 vCPUs (AMD EPYC)."]}